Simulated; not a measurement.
{"formula": "Ba2NdNbO6", "space_group": "Fm-3m", "property": "Seebeck coefficient against doping and temperature", "of": {"carriers": "electrons"}, "method": {"name": "Boltzmann equation at a constant relaxation time, on r²SCAN's bands with spin–orbit coupling", "program": "VASP 6.6.1 and BoltzTraP2 26.3.1", "known_error": "In our only tests with gaps over 1 eV in r²SCAN, on three oxides and TiCoSb, whose gaps reach 2.2 eV, it fell short of all 14 measured coefficients, typically by a third."}, "notes": ["The bands are VASP's, with its own PAW files, since our DFT code can't give spin–orbit coupling with the PAW files that we made to hold 4f in the core. So their gap without the coupling can differ from the ground state's.", "BoltzTraP2 interpolated the bands from 130 k-points that symmetry leaves distinct, and misses further points near the edges by about 1 meV.", "Each mass is that of one parabolic band with as many electrons and the same conductivity or Seebeck coefficient.", "While one sign of carrier conducts, the coefficient depends on how the relaxation time changes with energy, and not on its length. The second set of values has scattering in proportion to the density of states, which in doped crystals missed measurements by more, nearly always falling short, and sometimes had the wrong sign.", "Doping only moves the Fermi level in the static crystal's bands, which is crude at 10²¹ per cm³. Phonon drag and polarons are left out, and whether the crystal can be so doped or so heated isn't calculated.", "The remaining notes are on the crystal's structure and ground state.", "A real form can lie above another if it is made at high pressure or temperature. DFT can also misrank two forms, as r²SCAN puts rutile above anatase, and hcp Co above bcc.", "Nd is calculated as trivalent, with its 4f electrons held in the core, so their moment and levels are left out. Its PAW file is pslibrary's, regenerated with an added f projector that was set by agreement with VASP.", "The gap in r²SCAN is usually too narrow, but the 4f levels that are left out, above all Pr's and Tb's, can really lie inside a wide gap, and make the real one narrower still."], "caution": "Some of these results are doubtful; see the notes after them.", "values": {"net_doping_per_cm3": [1e+18, 1e+19, 1e+20, 1e+21], "seebeck_coefficient_microvolt_per_K": {"300 K": [-669, -471, -273, -86], "600 K": [-730, -532, -334, -139], "900 K": [-766, -567, -369, -172]}, "seebeck_coefficient_with_scattering_by_density_of_states_microvolt_per_K": {"300 K": [-639, -442, -253, -81], "600 K": [-717, -519, -322, -130], "900 K": [-753, -555, -357, -161]}, "conductivity_over_relaxation_time_1e18_per_ohm_m_s": {"300 K": [0.039, 0.39, 3.8, 37], "600 K": [0.037, 0.37, 3.7, 36], "900 K": [0.036, 0.36, 3.6, 35]}, "fermi_level_above_the_conduction_band_bottom_eV": {"300 K": [-0.13, -0.07, -0.01, 0.09], "600 K": [-0.32, -0.2, -0.08, 0.08], "900 K": [-0.52, -0.34, -0.16, 0.05]}, "conductivity_mass_in_electron_masses": {"300 K": [0.73, 0.73, 0.73, 0.76], "600 K": [0.76, 0.76, 0.76, 0.78], "900 K": [0.79, 0.79, 0.79, 0.81]}, "seebeck_mass_in_electron_masses": {"300 K": [3.9, 3.9, 3.8, 3.0], "600 K": [3.1, 3.1, 3.1, 2.7], "900 K": [2.7, 2.7, 2.7, 2.5]}, "highest_power_factor_over_relaxation_time_1e10_W_per_m_K2_s": {"300 K": 37, "600 K": 72, "900 K": 100}, "doping_at_that_power_factor_per_cm3": {"300 K": 4e+20, "600 K": 7e+20, "900 K": 1e+21}, "seebeck_coefficient_at_that_power_factor_microvolt_per_K": {"300 K": -166, "600 K": -170, "900 K": -172}, "gap_of_these_bands_eV": 3.46}, "structure": {"cell": {"a": 8.631}, "sites": [["Ba", "8c", 0.25, 0.25, 0.25], ["Nd", "4a", 0, 0, 0], ["Nb", "4b", 0.5, 0.5, 0.5], ["O", "24e", 0.2691, 0, 0]], "relaxed_in": "r²SCAN", "starting_structure": "a calculated one from the Materials Project"}, "ground_state": {"method": "r²SCAN", "program": "our DFT code", "energy_above_hull_meV_per_atom": 17, "magnetic_order_without_4f_moments": "none"}, "notes_on_the_results": {"notes": ["The bands have a gap of 3.46 eV, against a gap of 3.49 eV without spin–orbit coupling. The 4f electrons of Nd are held in the core. That leaves out their moments, which would scatter the carriers, and their levels, which may lie in the gap and trap them.", "Within 0.3 eV of their bottom, the conduction bands have minima at Γ (one valley, shared by 2 bands) and at Γ (one valley, 0.08 eV higher).", "The highest power factor is sought among the dopings of 10¹⁷ to 10²¹ per cm³ that give the coefficient the carriers' own sign, and leave the Fermi level within 0.5 eV of the gap. At 900 K it is still rising at one of those limits.", "The remaining notes are on the crystal's structure and ground state.", "The crystal lies 17 meV per atom above another structure of this formula, a measured one (COD 1528499) in space group C2/m."]}, "run_times": {"this_property": ["VASP, r²SCAN single point, 2 runs (10 atoms): 65 s (3×3×3 k-mesh, light settings) and 1.7 min (5×5×5 k-mesh) on 4 vCPUs (AMD EPYC).", "VASP, r²SCAN single point with band energies (10 atoms, 4×4×4 k-mesh, bands at 41 k-points): 4.7 min on 4 vCPUs (AMD EPYC).", "VASP, r²SCAN+SOC single point with band energies, 3 runs (10 atoms, 4×4×4 k-mesh): from 5.4 min (bands at 16 k-points) to 14 min (bands at 77 k-points) on 16 vCPUs (AMD EPYC), summing to 32 min.", "BoltzTraP2, band interpolation and Boltzmann transport (10 atoms, 12 bands, 130 irreducible k-points): 8 s on 4 vCPUs (AMD EPYC).", "BoltzTraP2, band interpolation and search for valleys (10 atoms, 12 bands, 130 irreducible k-points): 4 s on 4 vCPUs (AMD EPYC).", "Together these used 9.1 vCPU-hours."]}}